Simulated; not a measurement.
{"formula": "SrAgBr6", "space_group": "P-1", "property": "band gap", "method": {"name": "HSE06, without phonons or spin–orbit coupling", "program": "dft", "known_error": "We have no test on such magnets, and in our tests on 44 magnetic insulators of 3d metals HSE06 missed the measured gap by 0.7 eV on average."}, "notes": ["Whether the gap is direct is judged in the zone of the magnetic cell, which is twice as large as the crystal's primitive cell and folds its bands.", "The remaining notes are on the crystal's structure and ground state.", "r²SCAN+rVV10 can choose the wrong magnetic order, or give one to a crystal that really has none."], "structure": {"cell": {"a": 4.602, "b": 7.689, "c": 7.697, "alpha": 98.83, "beta": 89.22, "gamma": 93.37}, "sites": [["Ag", "1a", 0, 0, 0], ["Sr", "1e", 0.5, 0.5, 0], ["Br", "2i", 0.0168, 0.6834, 0.8329], ["Br", "2i", 0.4309, 0.0982, 0.8005], ["Br", "2i", 0.4667, 0.3731, 0.5753]], "relaxed_in": "r²SCAN+rVV10", "starting_structure": "a calculated one from the Alexandria database"}, "values": {"band_gap_eV": 1.04, "gap_type": "indirect", "least_direct_gap_eV": 1.14, "sizes_of_the_largest_moments_within_atomic_spheres_μB": {"Ag": 0.31, "Br": 0.12}}, "ground_state": {"method": "r²SCAN+rVV10", "program": "dft", "energy_above_hull_meV_per_atom": 56, "band_gap_eV": 0.38, "magnetic_order": "antiferromagnetic"}, "run_times": {"this_property": ["HSE06 single point with band energies (16 atoms, 18 k-points, bands at 13 k-points, spin-polarised): 61 s on 32 vCPUs (Intel Xeon)."]}}